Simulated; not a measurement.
{"formula": "La2Ir2Ga", "space_group": "Immm", "property": "electric field gradients and quadrupole couplings", "method": {"name": "r²SCAN", "program": "dft", "known_error": "These runs use's own PAW data, which differ from the ground state's."}, "notes": ["The gradients are for atoms at rest. Vzz is the tensor's principal value of largest size. A coupling is the size of eQVzz/h, for the isotope's tabulated quadrupole moment Q (Stone, IAEA, INDC(NDS)-0833, 2021).", "Spin–orbit coupling is left out, which can move the gradients at and beside Ir. In our tests it moved some heavy elements' by next to nothing, and Bi's in Bi₂Se₃ by over half."], "caution": "Some of these results are doubtful; see the notes after them.", "structure": {"cell": {"a": 4.275, "b": 5.921, "c": 8.78}, "sites": [["La", "4i", 0, 0, 0.3039], ["Ir", "4g", 0, 0.2507, 0], ["Ga", "2b", 0, 0.5, 0.5]], "relaxed_in": "r²SCAN", "starting_structure": "a calculated one from the Alexandria database"}, "values": {"sites": {"La": {"Vzz_1e21_V_per_m2": 8.28, "asymmetry": 0.96, "isotope": "139La", "quadrupole_coupling_size_MHz": 41.2, "highest_NQR_line_MHz": 7.95}, "Ir": {"Vzz_1e21_V_per_m2": 36.3, "asymmetry": 0.7, "Vzz_axis": "along c", "isotope": "191Ir", "quadrupole_coupling_size_MHz": 716, "highest_NQR_line_MHz": 386}, "Ga": {"Vzz_1e21_V_per_m2": 10.7, "asymmetry": 0.37, "isotope": "69Ga", "quadrupole_coupling_size_MHz": 44.4, "highest_NQR_line_MHz": 22.7}}}, "ground_state": {"method": "r²SCAN", "program": "dft", "energy_above_hull_meV_per_atom": 40, "magnetic_order": "none"}, "notes_on_the_results": {"notes": ["By Löwdin's projections in the DFT code, Ir's d orbitals hold 8.09 electrons, and dxy + dx²−y² − (dxz + dyz)/2 − dz² is −0.10, with z along the axis of Vzz. These counts move charge from anions to cations, so they compare only between sites with like neighbours, and to about 0.03 electron. A positive imbalance makes Vzz more positive, but uneven p orbitals, which aren't counted, often outweigh it.", "The gradient at Ir is less sure than the known error says.", "At La and Ga, a coarser mesh of k-points may change the gradient by up to a quarter, or by 0.04 × 10²¹ V/m² where it is small.", "Where the asymmetry is near 1, Vzz's sign and axis say little.", "The remaining notes are on the crystal's structure and ground state.", "The crystal lies 40 meV per atom above another structure of this formula, one from Alexandria in space group C2/c."]}, "run_times": {"this_property": ["r²SCAN single point with electric field gradients (5 atoms, 4,000 k-points): 58 s on 4 vCPUs (Intel Xeon).", "r²SCAN single point with electric field gradients on a coarser k-mesh as a check (5 atoms, 1,728 k-points): 69 s on 4 vCPUs (Intel Xeon).", "r²SCAN single point (5 atoms, 864 k-points): 22 s on 4 vCPUs (AMD EPYC).", "Together these used 9.9 vCPU-minutes."]}}